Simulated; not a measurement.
{"formula": "PrRuSn", "space_group": "Pnma", "property": "plasma frequency and Fermi velocity", "method": {"name": "r²SCAN", "program": "Our DFT code and BoltzTraP2 26.3.1", "known_error": "In our tests on 28 metals, its plasma frequencies missed the measured ones by 13% in the median and were mostly too high, most of all in the magnets Fe and FeSn, at 1.7 and 2.6 times the measured."}, "notes": ["BoltzTraP2 interpolated the bands from 910 irreducible k-points. The sums over the Fermi surface are at 300 K, without spin–orbit coupling. The plasma frequency is Drude's, unscreened. All electrons are taken to have one mean free path λ, which isn't calculated. Correlations that make electrons heavier are left out.", "The remaining notes are on the crystal's structure and ground state.", "A real form can lie above another if it is made at high pressure or temperature. DFT can also misrank two forms, as r²SCAN puts rutile above anatase, and hcp Co above bcc.", "Pr is calculated as trivalent, with its 4f electrons held in the core, so their moment and levels are left out. Its PAW file is pslibrary's, regenerated with an added f projector that was set by agreement with VASP.", "The ground state's values with spin–orbit coupling are our DFT code's without it, plus the changes that VASP finds in r²SCAN, since our DFT code can't add it with our PAW files that hold 4f electrons in the core."], "caution": "The crystal's structure or ground state is in some doubt; see the notes after the results.", "structure": {"cell": {"a": 7.696, "b": 4.864, "c": 7.352}, "sites": [["Pr", "4c", 0.0334, 0.25, 0.1904], ["Ru", "4c", 0.3506, 0.25, 0.9417], ["Sn", "4c", 0.1941, 0.25, 0.6129]], "relaxed_in": "r²SCAN", "starting_structure": "a calculated one from the Materials Project"}, "values": {"plasma_frequency_eV": 2.53, "rms_fermi_velocity_1e5_m_per_s": 3.17, "resistivity_times_mean_free_path_1e-16_ohm_m2": 25.7, "lowest_plasma_frequency_eV": 1.87, "highest_plasma_frequency_eV": 3.14, "resistivity_times_mean_free_path_along_best_axis_1e-16_ohm_m2": 17.5, "resistivity_times_mean_free_path_along_worst_axis_1e-16_ohm_m2": 44.2}, "ground_state": {"method": "r²SCAN", "program": "our DFT code", "energy_above_hull_meV_per_atom": 58, "magnetic_order_without_4f_moments": "none"}, "notes_on_the_results": {"notes": ["The plasma frequency is 3.14 eV along c, 2.41 along b and 1.87 along a, with a root mean square of 2.53. On their own k-mesh, these sums have 0.56 states per eV and atom at the Fermi level.", "The resistivity times λ is 17.5 × 10⁻¹⁶ Ω m² along c, 27.1 along b and 44.2 along a, with a harmonic mean of 25.7.", "The remaining notes are on the crystal's structure and ground state.", "Another structure of this formula, one built by analogy with a form of PrRuGe, in space group P4/nmm, lies 21 meV per atom below the crystal."]}, "run_times": {"this_property": ["Our DFT code, r²SCAN single point with band energies, 7 runs (12 atoms, 160 k-points): from 10 s (bands at 60 k-points) to 38 s (bands at 910 k-points) on 16 vCPUs (AMD EPYC), summing to 2.5 min.", "BoltzTraP2, band interpolation and Boltzmann transport, 4 runs (12 atoms, 6 bands): from 2 s (60 irreducible k-points) to 6 s (910 irreducible k-points) on 4 vCPUs (AMD EPYC), summing to 13 s.", "Together these used 42 vCPU-minutes."]}}